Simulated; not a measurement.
{"formula": "Mg4Pt3Au", "space_group": "P4/mmm", "property": "surface energy and work function", "of": {"face": "(1 0 0)", "terminations": ["Pt (out of Pt3Au), with 4 Mg at 1.51 Å beneath it as cut", "Pt2Au (out of Pt3Au), with 4 Mg at 1.51 Å beneath it as cut"]}, "method": {"name": "r²SCAN on a slab", "program": "dft", "known_error": "In our r²SCAN tests, work functions were 0.2 eV too low on average and up to 0.7 (37 faces of 16 crystals), and five elements' mean surface energies within 21% of measurement; compounds' are untested."}, "notes": ["The surface stress is rough: in our test on one face of a metal, it went from 0.8 to 1.9 N/m with the mesh and the thickness.", "The cut shares one plane's atoms unevenly between the two sides, and a face that ends in a whole plane can have very different values.", "The slab's two sides differ, so its energy and stress are their means, and any pair of numbers is in the order of the terminations.", "The slab is bare and stoichiometric. A learned potential (PET-OMat) chose its cut and starting positions, from which r²SCAN relaxed it, with its middle held. A reconstruction may have been missed, and no other thickness was tried.", "The values leave out spin–orbit coupling."], "values": {"mean_surface_energy_J_per_m2": 1.63, "work_function_eV": [3.6, 4.49], "mean_tensile_surface_stress_averaged_over_directions_N_per_m": 1.2, "outer_atoms_move_out_from_slab_middle_A": [{"Pt": -0.17}, {"Pt": -0.26, "Au": 0.06}]}, "structure": {"cell": {"a": 3.018, "c": 14.001}, "sites": [["Mg", "2g", 0, 0, 0.1217], ["Mg", "2g", 0, 0, 0.3648], ["Pt", "1c", 0.5, 0.5, 0], ["Pt", "2h", 0.5, 0.5, 0.2449], ["Au", "1d", 0.5, 0.5, 0.5]], "relaxed_in": "r²SCAN", "starting_structure": "a guess, made by putting other elements into another crystal's structure, and relaxing or resizing it with learned potentials", "slab": {"atoms": 32, "thickness_A": 12.1, "surface_cell": {"a": 3.02, "b": 14.0, "gamma": 90.0}}}, "ground_state": {"method": "r²SCAN", "program": "dft", "energy_above_hull_meV_per_atom": 7, "magnetic_order": "none"}, "notes_on_the_results": {"notes": ["The cut breaks 28.4 Mg–Pt (2.72 to 2.74 Å), 9.5 Mg–Au (2.85 Å), 9.5 Mg–Mg (3.02 Å), 7.1 Pt–Pt (3.02 Å) and 2.4 Au–Au (3.02 Å) bonds per nm², for the two new faces together.", "Another cut of this face gives 1.65 J/m², as the mean of its two sides.", "Another cut of this face gives 1.7 J/m²."]}, "run_times": {"this_property": ["The learned potential PET-OMat, first guess at the structure, which DFT may not use (8 atoms): 13 s on 4 vCPUs (AMD EPYC).", "The learned potential PET-OMat, screening and relaxations of candidate slabs, 4 runs (at most 112 atoms): from 19 s (1 face) to 3.2 min (15 faces) on 16 vCPUs, summing to 4.7 min.", "r²SCAN relaxation in a fixed cell (8 atoms, 144 k-points, cell with vacuum, 4 steps): 15 s on 4 vCPUs (AMD EPYC).", "r²SCAN relaxation in a fixed cell, 7 runs (cell with vacuum): from 11 s (16 atoms, 72 k-points, 3 steps) to 2.7 min (64 atoms, 24 k-points, 4 steps) on 16 vCPUs, summing to 9.3 min.", "r²SCAN single point, 4 runs (8 atoms): from 22 s (324 k-points, cell with vacuum) to 46 s (1,584 k-points) on 4 vCPUs, summing to 2.2 min.", "r²SCAN single point, 9 runs: from 18 s (16 atoms, 162 k-points, cell with vacuum) to 2.6 min (64 atoms, 36 k-points, cell with vacuum) on 16 vCPUs, summing to 9.6 min.", "Together these used 6.5 vCPU-hours.", "These runs were for 8 cuts of its faces together."]}}